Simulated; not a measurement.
{"formula": "PuRu", "space_group": "Pm-3m", "property": "magnetic ground state among collinear orders", "method": {"name": "r²SCAN", "program": "dft", "known_error": "On compounds of Ce, Yb and the actinides in our tests, it told rightly whether a magnet has a net moment or is an antiferromagnet in 29 of 41, and gave moments to 30 of 43 that have no magnetic order."}, "notes": ["The moments are spins alone, and a site's is that within a sphere whose radius is about 0.4 of its atom's shortest bond.", "The values with spin–orbit coupling rest on a further run, with no atom moved and the spins started along c. All the others leave it out.", "The polarisation is averaged over about 0.1 eV.", "A partly filled 5f shell has several states in r²SCAN, and a calculation can end in one that is up to 0.1 eV per atom above the lowest, with another gap and another ranking of the magnetic orders. In our tests, r²SCAN's volumes for metals with moments on plutonium ran from 6% too small to 10% too large.", "The moments on plutonium are the spins alone, without the orbital moment, which opposes the spin and is usually as large or larger. The real moments on plutonium, and their order, may be quite different, and in many such metals they vanish. With five 5f electrons plutonium's real moment is about 1 μB at most, and with six it is zero, so a larger spin here doesn't mean a larger real moment.", "The fillings of the 5f orbitals in these states weren't compared, so some of the difference between them may not be a coupling of the spins.", "DFT can miss strong correlation in the 5f bands of plutonium, so the real states at the Fermi level may be quite different.", "The magnetic orders were compared without spin–orbit coupling, which is strong on Ru, and can change which is lowest.", "r²SCAN can give a metal moments that are too large, or that the real one lacks, and can choose the wrong order."], "caution": "Some of these results are doubtful; see the notes after them.", "values": {"magnetic_order": "ferrimagnetic", "kind_of_order_is_decided_in_this_method": true, "net_moment_μB_per_formula_unit": 4.32, "magnetisation_T": 1.28, "site_moments_μB": {"Pu": 4.66, "Ru": -0.89}, "spin_polarisation_at_fermi_level_percent": 65, "with_spin_orbit": {"sizes_of_spin_moments_μB": {"Pu": 4.39, "Ru": 0.83}, "net_spin_moment_μB_per_formula_unit": 4.1}, "without_it_on_the_same_k_points": {"sizes_of_spin_moments_μB": {"Pu": 4.65, "Ru": 0.89}, "net_spin_moment_μB_per_formula_unit": 4.32}, "list_of_orders": [{"order": "parallel spins on Pu with Ru opposed", "energy_meV_per_magnetic_atom": 0}, {"order": "spins opposed in 2/3 of the Pu–Pu pairs at 3.40 Å", "energy_meV_per_magnetic_atom": 45}, {"order": "spins opposed in half of the Pu–Pu pairs at 3.40 Å", "energy_meV_per_magnetic_atom": 116}, {"order": "spins opposed in all of the Pu–Pu pairs at 3.40 Å", "energy_meV_per_magnetic_atom": 125}]}, "structure": {"cell": {"a": 3.397}, "sites": [["Pu", "1a", 0, 0, 0], ["Ru", "1b", 0.5, 0.5, 0.5]], "relaxed_in": "r²SCAN", "starting_structure": "a measured one from the Crystallography Open Database"}, "ground_state": {"method": "r²SCAN", "program": "dft", "energy_above_hull_meV_per_atom": 25}, "notes_on_the_results": {"notes": ["By their coarse meshes of k-points, the list's energies can be several meV off.", "This is the lowest state found from six collinear starts. The list's distances and energies, per Pu, are from rougher runs with fewer k-points, on the structure relaxed from parallel spins. With the two compared states relaxed and with the full k-points, the best other state whose large spins aren't parallel lies 45 meV per Pu higher. The list leaves out further states, from +168 up."]}}